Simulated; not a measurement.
{"formula": "Cs2NaTlAs2", "space_group": "Ibam", "property": "band gap", "method": {"name": "HSE06, without phonons or spin–orbit coupling, but for the values that name the coupling", "program": "dft", "known_error": "In our tests on 150 semiconductors to which it gave 1 to 4 eV, HSE06 missed the measured gap by 0.3 eV on average, and was up to about 1 eV too narrow in ionic ones."}, "notes": ["The change that spin–orbit coupling makes to the gap is from HSE06 made self-consistent with it.", "In our tests on 16 gaps under 4 eV, HSE06 with the coupling was 0.2 eV narrower than measured on average, and it can be 1 eV narrower in an ionic crystal.", "Coordinates of k are in the reciprocal axes of the conventional cell."], "values": {"band_gap_eV": 1.11, "gap_type": "indirect", "valence_top_at": "zone-boundary point k = (0, 1, 0)", "conduction_bottom_at": "Γ", "least_direct_gap_eV": 1.23, "least_direct_gap_at": "Γ", "band_gap_with_spin_orbit_eV": 1.03, "least_direct_gap_with_spin_orbit_eV": 1.15}, "structure": {"cell": {"a": 6.972, "b": 16.516, "c": 6.986}, "sites": [["Cs", "8j", 0.2372, 0.1743, 0], ["Na", "4a", 0, 0, 0.25], ["Tl", "4b", 0.5, 0, 0.25], ["As", "8j", 0.2233, 0.4066, 0]], "relaxed_in": "r²SCAN+rVV10", "starting_structure": "a calculated one from the Open Quantum Materials Database"}, "ground_state": {"method": "r²SCAN+rVV10", "program": "dft", "energy_above_hull_meV_per_atom": 0, "band_gap_eV": 0.85, "band_gap_with_spin_orbit_eV": 0.81, "magnetic_order": "none"}, "run_times": {"this_property": ["HSE06 single point with band energies, 2 runs (12 atoms): 11 s (9 k-points, bands at 1 k-point) and 56 s (48 k-points, bands at 4 k-points) on 16 vCPUs (Intel Xeon).", "HSE06+SOC single point with band energies (12 atoms, 9 k-points, bands at 1 k-point): 85 s on 16 vCPUs (Intel Xeon).", "Together these used 41 vCPU-minutes."]}}